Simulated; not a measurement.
{"formula": "C8H5Mn2NO8", "space_group": "P-1", "property": "magnetic ground state among collinear orders", "method": {"name": "r²SCAN+rVV10", "program": "dft", "known_error": "On insulators without a U in our tests, it told rightly whether a magnet has a net moment or is an antiferromagnet in 124 of 135, missed measured ordered moments by 0.4 μB on average, and gave an order to 9 of 22 that really have none. Its competing phases and elements may have used one too. Put on one zero, their energies agreed within 0.13 meV per atom in nine of ten, but about one magnetic run in fifty ended in another state."}, "notes": ["The moments are spins alone, and a site's is that within a sphere whose radius is about 0.4 of its atom's shortest bond.", "A label such as Mn1 counts that element's sites, in the structure's order.", "Without a U, the gap in r²SCAN+rVV10 of a compound with moments on an open d shell can be several times too narrow."], "caution": "Some of these results are doubtful; see the notes after them.", "values": {"magnetic_order": "antiferromagnetic", "kind_of_order_is_decided_in_this_method": true, "net_moment_μB_per_formula_unit": 0.0, "site_moments_μB": {"Mn1": [4.22, -4.22], "Mn2": [4.14, -4.14]}, "list_of_orders": [{"order": "the ground state's order (spins opposed in none of the Mn2–Mn2 pairs at 3.19 Å, all of the Mn1–Mn2 pairs at 3.37 Å, all of the Mn1–Mn1 pairs at 3.84 Å, none of the Mn1–Mn2 pairs at 5.51 Å and none of the Mn2–Mn2 pairs at 6.40 Å)", "energy_meV_per_magnetic_atom": -8.3}, {"order": "spins opposed in none of the Mn2–Mn2 pairs at 3.19 Å, all of the Mn1–Mn2 pairs at 3.37 Å, all of the Mn1–Mn1 pairs at 3.84 Å, none of the Mn1–Mn2 pairs at 5.51 Å and all of the Mn2–Mn2 pairs at 6.40 Å", "energy_meV_per_magnetic_atom": -8.3}, {"order": "spins opposed in none of the Mn2–Mn2 pairs at 3.19 Å, all of the Mn1–Mn2 pairs at 3.37 Å, none of the Mn1–Mn1 pairs at 3.84 Å, none of the Mn1–Mn2 pairs at 5.51 Å and all of the Mn2–Mn2 pairs at 6.40 Å", "energy_meV_per_magnetic_atom": -7.7}, {"order": "spins opposed in all of the Mn2–Mn2 pairs at 3.19 Å, all of the Mn1–Mn2 pairs at 3.37 Å, all of the Mn1–Mn1 pairs at 3.84 Å, none of the Mn1–Mn2 pairs at 5.51 Å and all of the Mn2–Mn2 pairs at 6.40 Å", "energy_meV_per_magnetic_atom": -6.0}, {"order": "parallel spins", "energy_meV_per_magnetic_atom": 0}]}, "structure": {"cell": {"a": 6.657, "b": 9.028, "c": 9.047, "alpha": 74.58, "beta": 72.44, "gamma": 70.27}, "sites": [["N", "2i", 0.1912, 0.1295, 0.4409], ["H", "2i", 0.2171, 0.5937, 0.0625], ["H", "2i", 0.3088, 0.9147, 0.7845], ["H", "2i", 0.3189, 0.758, 0.3709], ["H", "2i", 0.3557, 0.7834, 0.1133], ["H", "2i", 0.4141, 0.5933, 0.1813], ["Mn", "2i", 0.088, 0.3904, 0.3259], ["Mn", "2i", 0.2039, 0.362, 0.9322], ["C", "2i", 0.1663, 0.2347, 0.6642], ["C", "2i", 0.1997, 0.064, 0.1985], ["C", "2i", 0.2181, 0.0934, 0.5878], ["C", "2i", 0.2319, 0.011, 0.3641], ["C", "2i", 0.2891, 0.9369, 0.6651], ["C", "2i", 0.294, 0.8512, 0.4343], ["C", "2i", 0.3245, 0.8136, 0.5868], ["C", "2i", 0.393, 0.6416, 0.6643], ["O", "2i", 0.0537, 0.3665, 0.5994], ["O", "2i", 0.1239, 0.5236, 0.0894], ["O", "2i", 0.1445, 0.2156, 0.1549], ["O", "2i", 0.2223, 0.9651, 0.1188], ["O", "2i", 0.242, 0.2099, 0.7818], ["O", "2i", 0.2605, 0.5597, 0.6924], ["O", "2i", 0.422, 0.4119, 0.3031], ["O", "2i", 0.4483, 0.6761, 0.0896]], "relaxed_in": "r²SCAN+rVV10", "starting_structure": "a measured one from the Crystallography Open Database"}, "ground_state": {"method": "r²SCAN+rVV10", "program": "dft", "energy_above_hull_meV_per_atom": 155}, "notes_on_the_results": {"notes": ["By their coarse meshes of k-points, the list's energies can be several meV off.", "Spins are parallel out to 3.18 Å, and opposed in all of the Mn1–Mn2 pairs at 3.35 Å and in all at 3.47 Å. The spins form alternating (111) layers, 1.8 to 2.3 Å apart.", "This is the lowest state found from 34 collinear starts. The list's distances and energies, per Mn, are from rougher runs with fewer k-points, on the structure relaxed from parallel spins. With the two compared states relaxed and with the full k-points, this state lies 8.9 meV per Mn below parallel spins. The list leaves out further states, from −7.7 up."]}}